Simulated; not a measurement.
{"formula": "Nb2Mn3Ni", "space_group": "R-3m", "property": "relaxed structure and formation energy", "method": {"name": "r²SCAN", "program": "dft", "known_error": "On magnetic metals in our tests, it missed measured formation enthalpies by 0.08 eV per atom and volumes by 2% on average. Its competing phases and elements may have used any of our builds. Put on one zero, their energies agreed within 0.13 meV per atom in nine of ten, but about one magnetic run in fifty ended in another state."}, "notes": ["A learned potential took the relaxation's first steps, and DFT finished it. No distortion of lower symmetry was looked for, except any that an order of spins or orbitals brings, so the crystal may be unstable against one.", "In our tests the cohesive energies of 22 transition metals missed by 0.4 eV per atom on average, and a compound carries its elements' errors in proportion.", "The states at the Fermi level are averaged over about 0.1 eV.", "The formation energy is relative to bcc Nb, antiferromagnetic δ-Mn (lower in r²SCAN than its usual form) and ferromagnetic fcc Ni.", "A non-collinear magnetic order, of which none was calculated, may be lower.", "r²SCAN can give a metal moments that are too large, or that the real one lacks, and can choose the wrong order.", "r²SCAN's large moments on Mn made several metals' volumes over 5% too large in our tests."], "caution": "Some of these results are doubtful; see the notes after them.", "structure": {"cell": {"a": 4.958, "c": 12.011}, "sites": [["Nb", "6c", 0, 0, 0.376], ["Mn", "9d", 0.5, 0, 0.5], ["Ni", "3a", 0, 0, 0]], "relaxed_in": "r²SCAN", "before_relaxation": {"source": "a calculated one from the Alexandria database", "space_group": "R-3m", "cell": {"a": 4.728, "c": 12.215}, "sites": [["Nb", "6c", 0, 0, 0.3781], ["Mn", "9d", 0.5, 0, 0.5], ["Ni", "3a", 0, 0, 0]]}}, "values": {"formation_energy_eV_per_atom": -0.087, "energy_above_hull_meV_per_atom": 38, "cohesive_energy_eV_per_atom": 4.62, "band_gap_eV": 0.0, "states_at_fermi_level_per_eV_per_atom": 1.04, "unenhanced_sommerfeld_coefficient_mJ_per_K2_per_mol_of_atoms": 2.46, "density_g_per_cm3": 7.97, "volume_Å3_per_atom": 14.21, "magnetic_order": "antiferromagnetic", "kind_of_order_is_decided_in_this_method": true, "net_moment_μB_per_formula_unit": 0.0, "dimensions_of_bonding": 3, "is_polar": false, "nearest_neighbours_Å": {"Mn–Ni": 2.46, "Nb–Mn": 2.89}, "neighbours": {"Nb": "9 Mn at 2.89 Å, 3 Ni at 2.91 Å and 4 Nb (1 at 2.98 and 3 at 3.04 Å)", "Mn": "2 Ni at 2.46 Å, 4 Mn at 2.48 Å and 6 Nb at 2.89 Å [icosahedron]", "Ni": "6 Mn at 2.46 Å and 6 Nb at 2.91 Å [icosahedron]"}, "lowest_mixture_of_other_formulas": [{"formula": "NbMn2", "space_group": "P6_3/mmc", "share_of_atoms": 0.6, "formation_energy_eV_per_atom": -0.055, "structure_is_from": "the Materials Project"}, {"formula": "MnNi", "space_group": "Pm-3m", "share_of_atoms": 0.2, "formation_energy_eV_per_atom": -0.292, "structure_is_from": "the Materials Project"}, {"formula": "Nb2Ni", "space_group": "I4/mcm", "share_of_atoms": 0.2, "formation_energy_eV_per_atom": -0.169, "structure_is_by_analogy": true}], "energy_above_that_mixture_meV_per_atom": 38}, "notes_on_the_results": {"notes": ["The hull is built from a list of measured and predicted phases of these elements, in the same method. Most of those were relaxed by a learned potential and then loosely by DFT, which in a few left the potential's cell as it was. Where a further search of such a phase's structure and magnetic order ended lower and lowers the hull, that result counts.", "Another structure of this formula, one from Alexandria in space group P6_3/mmc, lies 7 meV per atom below the crystal. That structure has a formation energy of −0.094 eV per atom and 14.2 Å³ per atom, and is listed with 12 atoms in its primitive cell. On its own mesh of k-points, that structure's gap is zero in r²SCAN.", "In its magnetic order, a distortion strains the crystal by up to 0.6% and shifts atoms by up to 0.09 Å, which is averaged out in the structure that is given."]}, "run_times": {"relaxation_and_ground_state": ["The learned potential PET-OMat, first guess at the structure, which DFT may not use (6 atoms): 7 s on 4 vCPUs (Intel Xeon).", "r²SCAN single point (6 atoms, 5×5×5 k-mesh, spin-polarised): 16 s on 4 vCPUs (AMD EPYC).", "r²SCAN relaxation, 7 runs (spin-polarised): from 6 s (6 atoms, 448 k-points, 2 steps) to 73 s (12 atoms, 240 k-points, 9 steps) on 16 vCPUs (AMD EPYC), summing to 3.4 min.", "r²SCAN single point, 8 runs (spin-polarised): from 8 s (6 atoms, 7×7×7 k-mesh, light settings) to 24 s (12 atoms, 242 k-points, light settings) on 4 vCPUs (AMD EPYC), summing to 1.8 min.", "r²SCAN single point, 9 runs (12 atoms, spin-polarised): from 11 s (216 k-points, light settings) to 48 s (500 k-points) on 16 vCPUs (AMD EPYC), summing to 3.2 min.", "r²SCAN single point with band energies (12 atoms, 500 k-points, bands at 372 k-points, spin-polarised): 73 s on 16 vCPUs (AMD EPYC).", "Together these used 2.2 vCPU-hours."]}}